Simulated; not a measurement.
{"formula": "Cu2ZnOsO6", "space_group": "C2/c", "property": "relaxed structure and formation energy", "method": {"name": "r²SCAN+U (U = 3 eV on Cu)", "program": "dft", "known_error": "On oxides, oxysalts and halides of mono- and divalent Cu in our tests, each left out of the fit of its elements' energies, it missed measured formation enthalpies by 0.02 eV per atom on average. Its competing phases and elements may have used any of our builds. Put on one zero, their energies agreed within 0.13 meV per atom in nine of ten, but about one magnetic run in fifty ended in another state."}, "notes": ["A learned potential took the relaxation's first steps, and DFT finished it. No distortion of lower symmetry was looked for, except any that an order of spins or orbitals brings, so the crystal may be unstable against one.", "The values with spin–orbit coupling rest on a further run, with no atom moved. All the others leave it out.", "The hull is built from a list of measured and predicted phases of these elements, in the same method. Most of those were relaxed by a learned potential and then loosely by DFT, which in a few left the potential's cell as it was.", "The energies of the metals with a U, and of O₂, F₂ and Cl₂, each have a shift that is fitted to measured formation enthalpies.", "A label such as O1 counts that element's sites, in the structure's order.", "Our list of phases has no other structure of this formula, so none was compared.", "r²SCAN+U puts Cu's and Ag's filled d levels too high, so such a compound's gap is typically 0.8 to 1.5 eV too narrow, and can close."], "caution": "Some of these results are doubtful; see the notes after them.", "values": {"formation_energy_eV_per_atom": -1.063, "energy_above_hull_meV_per_atom": 81, "band_gap_eV": 0.2, "gap_is_direct": false, "least_direct_gap_eV": 0.22, "density_g_per_cm3": 7.06, "volume_Å3_per_atom": 11.26, "magnetic_order": "none", "formation_energy_with_spin_orbit_eV_per_atom": -1.064, "band_gap_with_spin_orbit_eV": 0.17, "least_direct_gap_with_spin_orbit_eV": 0.21, "dimensions_of_bonding": 3, "is_polar": false, "nearest_neighbours_Å": {"Os–O": 1.81, "Cu–O": 1.93, "Zn–O": 2.03}, "neighbours": {"Cu": "4 O at 1.93 to 2.01 Å [CuO₄ tetrahedron, angles 98 to 118°]", "Zn": "6 O (2 at 2.03, 2 at 2.10 and 2 at 2.15 Å) [ZnO₆ octahedron, angles 74 to 101°]", "Os": "6 O (2 at 1.81, 2 at 1.84 and 2 at 2.02 Å) [OsO₆ octahedron, uneven bonds, angles 81 to 98°]", "O1": "1 Os at 1.84 Å, 1 Cu at 1.96 Å and 1 Zn at 2.15 Å", "O2": "1 Cu at 1.93 Å, 1 Os at 2.02 Å and 2 Zn at 2.03 and 2.10 Å", "O3": "1 Os at 1.81 Å and 2 Cu at 2.00 and 2.01 Å"}, "shortest_distances_of_other_pairs_Å": {"Zn–Zn": 2.92, "Cu–Cu": 3.08, "Zn–Os": 3.12, "Cu–Os": 3.42, "Cu–Zn": 3.43}, "lowest_mixture_of_other_formulas": [{"formula": "CuO", "space_group": "C2/c", "share_of_atoms": 0.4, "formation_energy_eV_per_atom": -0.813, "structure_is_from": "the Materials Project"}, {"formula": "ZnOs2O6", "space_group": "P4_2/mnm", "share_of_atoms": 0.3, "formation_energy_eV_per_atom": -1.335, "structure_is_by_analogy": true}, {"formula": "OsO4", "space_group": "C2/c", "share_of_atoms": 0.167, "formation_energy_eV_per_atom": -1.141, "structure_is_from": "the Materials Project"}, {"formula": "ZnO", "space_group": "P6_3mc", "share_of_atoms": 0.133, "formation_energy_eV_per_atom": -1.71, "structure_is_from": "the Materials Project"}], "energy_above_that_mixture_meV_per_atom": 81}, "structure": {"cell": {"a": 9.985, "b": 8.906, "c": 5.135, "beta": 99.35}, "sites": [["Cu", "8f", 0.2008, 0.096, 0.3097], ["Zn", "4e", 0, 0.4215, 0.25], ["Os", "4e", 0, 0.7777, 0.25], ["O", "8f", 0.1059, 0.2481, 0.074], ["O", "8f", 0.1031, 0.3947, 0.6211], ["O", "8f", 0.1147, 0.0896, 0.6363]], "relaxed_in": "r²SCAN+U (U = 3 eV on Cu)", "before_relaxation": {"source": "a calculated one from the Alexandria database", "space_group": "C2/c", "cell": {"a": 9.97, "b": 9.009, "c": 5.217, "beta": 99.08}, "sites": [["Cu", "8f", 0.1969, 0.0958, 0.3109], ["Zn", "4e", 0, 0.4195, 0.25], ["Os", "4e", 0, 0.7764, 0.25], ["O", "8f", 0.1057, 0.2447, 0.0788], ["O", "8f", 0.1062, 0.3954, 0.624], ["O", "8f", 0.1175, 0.0878, 0.6366]]}}, "notes_on_the_results": {"notes": ["With a gap as narrow as this crystal's, r²SCAN+U can put the wrong valley lowest, as it does in Ge.", "Through its 4 O, Cu shares corners with 2 Cu (Cu–O–Cu 101°), 3 Zn and 4 Os. Through its 6 O, Zn shares edges with 2 Zn and 3 Os, and corners with 6 Cu. Through its 6 O, Os shares edges with 3 Zn, and corners with 8 Cu.", "The formation energy is relative to Cu's fitted energy, hcp Zn, hcp Os and O₂'s fitted energy.", "No lower state came from starting with parallel or opposed spins.", "Occupations of the d shells' natural orbitals, out of 1 for each spin, with U = 3 eV on Cu: Cu, 0.99 × 2, 0.96, 0.94, 0.92 in both spins.", "The band gap is indirect, from a point near k = (0.53, 0, −0.38) to a point near k = (0.51, 0.49, −0.45). The least direct gap lies at a point near k = (0.49, 0.48, −0.45). Here k is in the reciprocal axes of the conventional cell.", "Spin–orbit coupling changes the gap by at most a third, and on average narrows the direct gaps by under a third of the least one, so the bands are taken not to be inverted by it."]}, "run_times": {"relaxation_and_ground_state": ["The learned potential PET-MAD, first guess at the structure, which DFT may not use (20 atoms): 9 s on 4 vCPUs (AMD EPYC).", "r²SCAN+U single point, 3 runs (20 atoms): from 23 s (60 k-points) to 55 s (48 k-points, spin-polarised) on 4 vCPUs (Intel Xeon), summing to 1.7 min.", "r²SCAN+U single point, 4 runs (20 atoms): from 11 s (180 k-points) to 24 s (240 k-points) on 16 vCPUs (Intel Xeon), summing to 68 s.", "r²SCAN+U relaxation (20 atoms, 90 k-points, 8 steps): 24 s on 16 vCPUs (Intel Xeon).", "r²SCAN+U single point with band energies, 3 runs (20 atoms, 180 k-points): from 14 s (bands at 18 k-points) to 20 s (bands at 30 k-points) on 16 vCPUs, summing to 50 s.", "r²SCAN+U+SOC single point with band energies, 2 runs (20 atoms, 60 k-points): 29 s (bands at 14 k-points) and 63 s (with a search for the band edges over many further k-points) on 16 vCPUs (Intel Xeon).", "Together these used 70 vCPU-minutes."]}}